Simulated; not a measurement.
{"series": "A molecule breaks one of a surface atom's bonds (the etchant: Cl₂; the proton's relay: none; the atom's end groups: F₂; the atom's bonds to the solid: 2; the kind of bond: one to the solid)", "what_changes": "the surface and its site", "about": "These values are gathered from the members' own records, and the series may have further members that aren't given here. A pair of members is compared in the methods that have both. The methods disagree on it if two put it in opposite orders, each by more than any stated margin, and it's otherwise too close to tell if one is within that margin. Signs are counted likewise. A percentage is null where the mean size is within the margin. Agreement between methods doesn't show that they're right.", "quantities": [{"quantity": "the barrier from the lowest earlier minimum on the surface to the saddle, in eV", "methods_and_checks": ["Plane-wave PAW DFT on slabs in the DFT code, with no zero-point terms. A learned potential proposed the structures, r²SCAN+rVV10 converged them, and any other method is a single point on those. Where 17 saddles from the same search were set against experiments, mostly for small molecules on silicon and metals, r²SCAN+rVV10's energy from the gas was off by 0.38 eV on average (70% of their mean size), and too low in 16. Against seven measured activation energies of eliminations from silanes, halodisilanes and germanes in the gas, r²SCAN+rVV10 with zero-point terms was off by 0.18 eV on average (8%), and missed our mark on the changes between like reactions (0.28 eV off, or about 100% of their mean size). On those molecules ωB97M-V (7%) and CCSD(T) (5%) met our marks. The highest step of one atom's removal didn't predict the measured activation energies of eight whole etches of Si and SiO₂, and missed our mark. Three of those, all by halogens or their atoms, had a stage for which no path to a stable product was found, and the other five were off by 0.8 eV on average (about 80%). RPBE has no dispersion term, so can put a state that dispersion binds, as it does a large adsorbed molecule, far too high. The methods' agreement is therefore also counted without it. A value “on a cluster” is a hybrid's on the slab, corrected to the named method on a cluster that is cut from it, and so isn't independent of that hybrid's."], "members": [{"member": "amorphous SiO₂ with 4.1 F per nm²; site 2; (*O)₂SiF₂; bond to *O (a back bond)", "note": "Its own record lists a doubt.", "r²SCAN+rVV10": 2.96, "CCSD(T) on a cluster": 3.52, "HSE06-D3(BJ)": 3.17, "rev-vdW-DF2": 2.66, "RPBE": 2.28, "ωB97M-V": 3.55}, {"member": "α-quartz SiO₂(0001) with 9.7 F per nm²; site 1; (*O)₂SiF₂; bond to *O (a back bond)", "note": "Its own record lists a doubt.", "r²SCAN+rVV10": 2.69, "CCSD(T) on a cluster": 3.28, "HSE06-D3(BJ)": 2.97, "rev-vdW-DF2": 2.5, "RPBE": 2.75, "ωB97M-V": 3.28}], "agreement": {"margin": 0.03, "all methods but CCSD(T) on a cluster and RPBE": {"on_each_member's_sign": {"agree": 2, "disagree": 0}, "on_each_pair's_order": {"agree": 1, "disagree": 0}}, "all methods": {"on_each_member's_sign": {"agree": 2, "disagree": 0}, "on_each_pair's_order": {"agree": 0, "disagree": 1}}, "HSE06-D3(BJ) against r²SCAN+rVV10": {"on_each_member's_sign": {"agree": 2, "disagree": 0}, "on_each_pair's_order": {"agree": 1, "disagree": 0}, "mean_difference": 0.245, "mean_absolute_difference_as_percent_of_the_mean_size": 8.7, "mean_absolute_difference_in_changes_between_members_as_percent_of_their_mean_size": 25.9}, "rev-vdW-DF2 against r²SCAN+rVV10": {"on_each_member's_sign": {"agree": 2, "disagree": 0}, "on_each_pair's_order": {"agree": 1, "disagree": 0}, "mean_difference": -0.245, "mean_absolute_difference_as_percent_of_the_mean_size": 8.7, "mean_absolute_difference_in_changes_between_members_as_percent_of_their_mean_size": 40.7}, "ωB97M-V against r²SCAN+rVV10": {"on_each_member's_sign": {"agree": 2, "disagree": 0}, "on_each_pair's_order": {"agree": 1, "disagree": 0}, "mean_difference": 0.59, "mean_absolute_difference_as_percent_of_the_mean_size": 20.9, "mean_absolute_difference_in_changes_between_members_as_percent_of_their_mean_size": 0.0}, "CCSD(T) on a cluster against r²SCAN+rVV10": {"on_each_member's_sign": {"agree": 2, "disagree": 0}, "on_each_pair's_order": {"agree": 1, "disagree": 0}, "mean_difference": 0.575, "mean_absolute_difference_as_percent_of_the_mean_size": 20.4, "mean_absolute_difference_in_changes_between_members_as_percent_of_their_mean_size": 11.1}, "RPBE against r²SCAN+rVV10": {"on_each_member's_sign": {"agree": 2, "disagree": 0}, "on_each_pair's_order": {"agree": 0, "disagree": 1}, "mean_difference": -0.31, "mean_absolute_difference_as_percent_of_the_mean_size": 13.1, "mean_absolute_difference_in_changes_between_members_as_percent_of_their_mean_size": 274.1}}}, {"quantity": "the largest rise on the whole way from the reactants to the products, any desorption included, in eV", "methods_and_checks": ["Plane-wave PAW DFT on slabs in the DFT code, with no zero-point terms. A learned potential proposed the structures, r²SCAN+rVV10 converged them, and any other method is a single point on those. Where 17 saddles from the same search were set against experiments, mostly for small molecules on silicon and metals, r²SCAN+rVV10's energy from the gas was off by 0.38 eV on average (70% of their mean size), and too low in 16. Against seven measured activation energies of eliminations from silanes, halodisilanes and germanes in the gas, r²SCAN+rVV10 with zero-point terms was off by 0.18 eV on average (8%), and missed our mark on the changes between like reactions (0.28 eV off, or about 100% of their mean size). On those molecules ωB97M-V (7%) and CCSD(T) (5%) met our marks. The highest step of one atom's removal didn't predict the measured activation energies of eight whole etches of Si and SiO₂, and missed our mark. Three of those, all by halogens or their atoms, had a stage for which no path to a stable product was found, and the other five were off by 0.8 eV on average (about 80%). RPBE has no dispersion term, so can put a state that dispersion binds, as it does a large adsorbed molecule, far too high. The methods' agreement is therefore also counted without it. A value “on a cluster” is a hybrid's on the slab, corrected to the named method on a cluster that is cut from it, and so isn't independent of that hybrid's."], "members": [{"member": "amorphous SiO₂ with 4.1 F per nm²; site 2; (*O)₂SiF₂; bond to *O (a back bond)", "note": "Its own record lists a doubt.", "r²SCAN+rVV10": 2.96, "CCSD(T) on a cluster": 3.52, "HSE06-D3(BJ)": 3.17, "rev-vdW-DF2": 2.66, "RPBE": 2.66, "ωB97M-V": 3.55}, {"member": "α-quartz SiO₂(0001) with 9.7 F per nm²; site 1; (*O)₂SiF₂; bond to *O (a back bond)", "note": "Its own record lists a doubt.", "r²SCAN+rVV10": 2.69, "CCSD(T) on a cluster": 3.28, "HSE06-D3(BJ)": 2.97, "rev-vdW-DF2": 2.5, "RPBE": 2.89, "ωB97M-V": 3.28}], "agreement": {"margin": 0.03, "all methods but CCSD(T) on a cluster and RPBE": {"on_each_member's_sign": {"agree": 2, "disagree": 0}, "on_each_pair's_order": {"agree": 1, "disagree": 0}}, "all methods": {"on_each_member's_sign": {"agree": 2, "disagree": 0}, "on_each_pair's_order": {"agree": 0, "disagree": 1}}, "HSE06-D3(BJ) against r²SCAN+rVV10": {"on_each_member's_sign": {"agree": 2, "disagree": 0}, "on_each_pair's_order": {"agree": 1, "disagree": 0}, "mean_difference": 0.245, "mean_absolute_difference_as_percent_of_the_mean_size": 8.7, "mean_absolute_difference_in_changes_between_members_as_percent_of_their_mean_size": 25.9}, "rev-vdW-DF2 against r²SCAN+rVV10": {"on_each_member's_sign": {"agree": 2, "disagree": 0}, "on_each_pair's_order": {"agree": 1, "disagree": 0}, "mean_difference": -0.245, "mean_absolute_difference_as_percent_of_the_mean_size": 8.7, "mean_absolute_difference_in_changes_between_members_as_percent_of_their_mean_size": 40.7}, "ωB97M-V against r²SCAN+rVV10": {"on_each_member's_sign": {"agree": 2, "disagree": 0}, "on_each_pair's_order": {"agree": 1, "disagree": 0}, "mean_difference": 0.59, "mean_absolute_difference_as_percent_of_the_mean_size": 20.9, "mean_absolute_difference_in_changes_between_members_as_percent_of_their_mean_size": 0.0}, "CCSD(T) on a cluster against r²SCAN+rVV10": {"on_each_member's_sign": {"agree": 2, "disagree": 0}, "on_each_pair's_order": {"agree": 1, "disagree": 0}, "mean_difference": 0.575, "mean_absolute_difference_as_percent_of_the_mean_size": 20.4, "mean_absolute_difference_in_changes_between_members_as_percent_of_their_mean_size": 11.1}, "RPBE against r²SCAN+rVV10": {"on_each_member's_sign": {"agree": 2, "disagree": 0}, "on_each_pair's_order": {"agree": 0, "disagree": 1}, "mean_difference": -0.05, "mean_absolute_difference_as_percent_of_the_mean_size": 8.8, "mean_absolute_difference_in_changes_between_members_as_percent_of_their_mean_size": 185.2}}}, {"quantity": "the saddle's energy from the gas, in eV", "methods_and_checks": ["Plane-wave PAW DFT on slabs in the DFT code, with no zero-point terms. A learned potential proposed the structures, r²SCAN+rVV10 converged them, and any other method is a single point on those. Where 17 saddles from the same search were set against experiments, mostly for small molecules on silicon and metals, r²SCAN+rVV10's energy from the gas was off by 0.38 eV on average (70% of their mean size), and too low in 16. Against seven measured activation energies of eliminations from silanes, halodisilanes and germanes in the gas, r²SCAN+rVV10 with zero-point terms was off by 0.18 eV on average (8%), and missed our mark on the changes between like reactions (0.28 eV off, or about 100% of their mean size). On those molecules ωB97M-V (7%) and CCSD(T) (5%) met our marks. The highest step of one atom's removal didn't predict the measured activation energies of eight whole etches of Si and SiO₂, and missed our mark. Three of those, all by halogens or their atoms, had a stage for which no path to a stable product was found, and the other five were off by 0.8 eV on average (about 80%). RPBE has no dispersion term, so can put a state that dispersion binds, as it does a large adsorbed molecule, far too high. The methods' agreement is therefore also counted without it. A value “on a cluster” is a hybrid's on the slab, corrected to the named method on a cluster that is cut from it, and so isn't independent of that hybrid's."], "members": [{"member": "amorphous SiO₂ with 4.1 F per nm²; site 2; (*O)₂SiF₂; bond to *O (a back bond)", "note": "Its own record lists a doubt.", "r²SCAN+rVV10": 2.59, "CCSD(T) on a cluster": 3.15, "HSE06-D3(BJ)": 2.78, "rev-vdW-DF2": 2.36, "RPBE": 2.66, "ωB97M-V": 3.17}, {"member": "α-quartz SiO₂(0001) with 9.7 F per nm²; site 1; (*O)₂SiF₂; bond to *O (a back bond)", "note": "Its own record lists a doubt.", "r²SCAN+rVV10": 2.47, "CCSD(T) on a cluster": 3.09, "HSE06-D3(BJ)": 2.77, "rev-vdW-DF2": 2.34, "RPBE": 2.89, "ωB97M-V": 3.08}], "agreement": {"margin": 0.03, "all methods but CCSD(T) on a cluster and RPBE": {"on_each_member's_sign": {"agree": 2, "disagree": 0}, "on_each_pair's_order": {"agree": 0, "disagree": 0, "too_close_to_tell": 1}}, "all methods": {"on_each_member's_sign": {"agree": 2, "disagree": 0}, "on_each_pair's_order": {"agree": 0, "disagree": 1}}, "HSE06-D3(BJ) against r²SCAN+rVV10": {"on_each_member's_sign": {"agree": 2, "disagree": 0}, "on_each_pair's_order": {"agree": 0, "disagree": 0, "too_close_to_tell": 1}, "mean_difference": 0.245, "mean_absolute_difference_as_percent_of_the_mean_size": 9.7, "mean_absolute_difference_in_changes_between_members_as_percent_of_their_mean_size": 91.7}, "rev-vdW-DF2 against r²SCAN+rVV10": {"on_each_member's_sign": {"agree": 2, "disagree": 0}, "on_each_pair's_order": {"agree": 0, "disagree": 0, "too_close_to_tell": 1}, "mean_difference": -0.18, "mean_absolute_difference_as_percent_of_the_mean_size": 7.1, "mean_absolute_difference_in_changes_between_members_as_percent_of_their_mean_size": 83.3}, "ωB97M-V against r²SCAN+rVV10": {"on_each_member's_sign": {"agree": 2, "disagree": 0}, "on_each_pair's_order": {"agree": 1, "disagree": 0}, "mean_difference": 0.595, "mean_absolute_difference_as_percent_of_the_mean_size": 23.5, "mean_absolute_difference_in_changes_between_members_as_percent_of_their_mean_size": 25.0}, "CCSD(T) on a cluster against r²SCAN+rVV10": {"on_each_member's_sign": {"agree": 2, "disagree": 0}, "on_each_pair's_order": {"agree": 1, "disagree": 0}, "mean_difference": 0.59, "mean_absolute_difference_as_percent_of_the_mean_size": 23.3, "mean_absolute_difference_in_changes_between_members_as_percent_of_their_mean_size": 50.0}, "RPBE against r²SCAN+rVV10": {"on_each_member's_sign": {"agree": 2, "disagree": 0}, "on_each_pair's_order": {"agree": 0, "disagree": 1}, "mean_difference": 0.245, "mean_absolute_difference_as_percent_of_the_mean_size": 9.7, "mean_absolute_difference_in_changes_between_members_as_percent_of_their_mean_size": 291.7}}}, {"quantity": "the adsorption energy, in eV", "methods_and_checks": ["Plane-wave PAW DFT on slabs in the DFT code, with no zero-point terms. A learned potential proposed the structures, r²SCAN+rVV10 converged them, and any other method is a single point on those. Where 17 saddles from the same search were set against experiments, mostly for small molecules on silicon and metals, r²SCAN+rVV10's energy from the gas was off by 0.38 eV on average (70% of their mean size), and too low in 16. Against seven measured activation energies of eliminations from silanes, halodisilanes and germanes in the gas, r²SCAN+rVV10 with zero-point terms was off by 0.18 eV on average (8%), and missed our mark on the changes between like reactions (0.28 eV off, or about 100% of their mean size). On those molecules ωB97M-V (7%) and CCSD(T) (5%) met our marks. The highest step of one atom's removal didn't predict the measured activation energies of eight whole etches of Si and SiO₂, and missed our mark. Three of those, all by halogens or their atoms, had a stage for which no path to a stable product was found, and the other five were off by 0.8 eV on average (about 80%). RPBE has no dispersion term, so can put a state that dispersion binds, as it does a large adsorbed molecule, far too high. The methods' agreement is therefore also counted without it. A value “on a cluster” is a hybrid's on the slab, corrected to the named method on a cluster that is cut from it, and so isn't independent of that hybrid's."], "members": [{"member": "amorphous SiO₂ with 4.1 F per nm²; site 2; (*O)₂SiF₂; bond to *O (a back bond)", "note": "Its own record lists a doubt.", "r²SCAN+rVV10": -0.37, "CCSD(T) on a cluster": -0.37, "HSE06-D3(BJ)": -0.39, "rev-vdW-DF2": -0.3, "RPBE": 0.38, "ωB97M-V": -0.38}, {"member": "α-quartz SiO₂(0001) with 9.7 F per nm²; site 1; (*O)₂SiF₂; bond to *O (a back bond)", "note": "Its own record lists a doubt.", "r²SCAN+rVV10": -0.22, "CCSD(T) on a cluster": -0.19, "HSE06-D3(BJ)": -0.19, "rev-vdW-DF2": -0.16, "RPBE": 0.14, "ωB97M-V": -0.2}], "agreement": {"margin": 0.03, "all methods but CCSD(T) on a cluster and RPBE": {"on_each_member's_sign": {"agree": 2, "disagree": 0}, "on_each_pair's_order": {"agree": 1, "disagree": 0}}, "all methods": {"on_each_member's_sign": {"agree": 0, "disagree": 2}, "on_each_pair's_order": {"agree": 0, "disagree": 1}}, "HSE06-D3(BJ) against r²SCAN+rVV10": {"on_each_member's_sign": {"agree": 2, "disagree": 0}, "on_each_pair's_order": {"agree": 1, "disagree": 0}, "mean_difference": 0.005, "mean_absolute_difference_as_percent_of_the_mean_size": 8.5, "mean_absolute_difference_in_changes_between_members_as_percent_of_their_mean_size": 33.3}, "rev-vdW-DF2 against r²SCAN+rVV10": {"on_each_member's_sign": {"agree": 2, "disagree": 0}, "on_each_pair's_order": {"agree": 1, "disagree": 0}, "mean_difference": 0.065, "mean_absolute_difference_as_percent_of_the_mean_size": 22.0, "mean_absolute_difference_in_changes_between_members_as_percent_of_their_mean_size": 6.7}, "ωB97M-V against r²SCAN+rVV10": {"on_each_member's_sign": {"agree": 2, "disagree": 0}, "on_each_pair's_order": {"agree": 1, "disagree": 0}, "mean_difference": 0.005, "mean_absolute_difference_as_percent_of_the_mean_size": 5.1, "mean_absolute_difference_in_changes_between_members_as_percent_of_their_mean_size": 20.0}, "CCSD(T) on a cluster against r²SCAN+rVV10": {"on_each_member's_sign": {"agree": 2, "disagree": 0}, "on_each_pair's_order": {"agree": 1, "disagree": 0}, "mean_difference": 0.015, "mean_absolute_difference_as_percent_of_the_mean_size": 5.1, "mean_absolute_difference_in_changes_between_members_as_percent_of_their_mean_size": 20.0}, "RPBE against r²SCAN+rVV10": {"on_each_member's_sign": {"agree": 0, "disagree": 2}, "on_each_pair's_order": {"agree": 0, "disagree": 1}, "mean_difference": 0.555, "mean_absolute_difference_as_percent_of_the_mean_size": 188.1, "mean_absolute_difference_in_changes_between_members_as_percent_of_their_mean_size": 260.0}}}, {"quantity": "the reaction energy, in eV", "methods_and_checks": ["Plane-wave PAW DFT on slabs in the DFT code, with no zero-point terms. A learned potential proposed the structures, r²SCAN+rVV10 converged them, and any other method is a single point on those. Where 17 saddles from the same search were set against experiments, mostly for small molecules on silicon and metals, r²SCAN+rVV10's energy from the gas was off by 0.38 eV on average (70% of their mean size), and too low in 16. Against seven measured activation energies of eliminations from silanes, halodisilanes and germanes in the gas, r²SCAN+rVV10 with zero-point terms was off by 0.18 eV on average (8%), and missed our mark on the changes between like reactions (0.28 eV off, or about 100% of their mean size). On those molecules ωB97M-V (7%) and CCSD(T) (5%) met our marks. The highest step of one atom's removal didn't predict the measured activation energies of eight whole etches of Si and SiO₂, and missed our mark. Three of those, all by halogens or their atoms, had a stage for which no path to a stable product was found, and the other five were off by 0.8 eV on average (about 80%). RPBE has no dispersion term, so can put a state that dispersion binds, as it does a large adsorbed molecule, far too high. The methods' agreement is therefore also counted without it. A value “on a cluster” is a hybrid's on the slab, corrected to the named method on a cluster that is cut from it, and so isn't independent of that hybrid's."], "members": [{"member": "amorphous SiO₂ with 4.1 F per nm²; site 2; (*O)₂SiF₂; bond to *O (a back bond)", "note": "Its own record lists a doubt. It's to the lowest product found, which is at another bond or site than the path. The path's own is +1.38 eV in r²SCAN+rVV10. r²SCAN+rVV10 chose that product, and in RPBE the record's other one is lower.", "r²SCAN+rVV10": 1.21, "CCSD(T) on a cluster": 1.27, "HSE06-D3(BJ)": 1.25, "rev-vdW-DF2": 1.25, "RPBE": 1.96, "ωB97M-V": 1.21}, {"member": "α-quartz SiO₂(0001) with 9.7 F per nm²; site 1; (*O)₂SiF₂; bond to *O (a back bond)", "note": "Its own record lists a doubt. It's to the lowest product found. The path's own is +1.80 eV in r²SCAN+rVV10. r²SCAN+rVV10 chose that product, and in RPBE the record's other one is lower.", "r²SCAN+rVV10": 1.72, "CCSD(T) on a cluster": 1.85, "HSE06-D3(BJ)": 1.89, "rev-vdW-DF2": 1.85, "RPBE": 2.71, "ωB97M-V": 1.75}], "agreement": {"margin": 0.03, "all methods but CCSD(T) on a cluster and RPBE": {"on_each_member's_sign": {"agree": 2, "disagree": 0}, "on_each_pair's_order": {"agree": 1, "disagree": 0}}, "all methods": {"on_each_member's_sign": {"agree": 2, "disagree": 0}, "on_each_pair's_order": {"agree": 1, "disagree": 0}}, "HSE06-D3(BJ) against r²SCAN+rVV10": {"on_each_member's_sign": {"agree": 2, "disagree": 0}, "on_each_pair's_order": {"agree": 1, "disagree": 0}, "mean_difference": 0.105, "mean_absolute_difference_as_percent_of_the_mean_size": 7.2, "mean_absolute_difference_in_changes_between_members_as_percent_of_their_mean_size": 25.5}, "rev-vdW-DF2 against r²SCAN+rVV10": {"on_each_member's_sign": {"agree": 2, "disagree": 0}, "on_each_pair's_order": {"agree": 1, "disagree": 0}, "mean_difference": 0.085, "mean_absolute_difference_as_percent_of_the_mean_size": 5.8, "mean_absolute_difference_in_changes_between_members_as_percent_of_their_mean_size": 17.6}, "ωB97M-V against r²SCAN+rVV10": {"on_each_member's_sign": {"agree": 2, "disagree": 0}, "on_each_pair's_order": {"agree": 1, "disagree": 0}, "mean_difference": 0.015, "mean_absolute_difference_as_percent_of_the_mean_size": 1.0, "mean_absolute_difference_in_changes_between_members_as_percent_of_their_mean_size": 5.9}, "CCSD(T) on a cluster against r²SCAN+rVV10": {"on_each_member's_sign": {"agree": 2, "disagree": 0}, "on_each_pair's_order": {"agree": 1, "disagree": 0}, "mean_difference": 0.095, "mean_absolute_difference_as_percent_of_the_mean_size": 6.5, "mean_absolute_difference_in_changes_between_members_as_percent_of_their_mean_size": 13.7}, "RPBE against r²SCAN+rVV10": {"on_each_member's_sign": {"agree": 2, "disagree": 0}, "on_each_pair's_order": {"agree": 1, "disagree": 0}, "mean_difference": 0.87, "mean_absolute_difference_as_percent_of_the_mean_size": 59.4, "mean_absolute_difference_in_changes_between_members_as_percent_of_their_mean_size": 47.1}}}]}